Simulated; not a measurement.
{"formula": "SmS", "space_group": "Fm-3m", "property": "relaxed structure and ground state", "method": {"name": "PBE", "program": "dft", "in_general": "The crystal is relaxed with density functional theory in a plane-wave PAW code, using PBE, a GGA functional, with spin. DFT starts from a learned potential's guess (PET-MAD or PET-OMat) where that lies near the starting structure, and from the starting structure too where the guess goes far. A few collinear magnetic orders are tried wherever a moment survives, and the relaxation keeps the starting symmetry unless such an order lowers it. All this is at 0 K, for perfectly ordered crystals, without zero-point energy, spin–orbit coupling, a Hubbard U or long-range dispersion forces.", "caveats": ["The formation energy may be measured from another state of elemental Sm than the real one, which is trivalent (Temmerman et al., arXiv:cond-mat/0610263). With 4f in the valence, our tests mostly made that metal partly or wholly divalent.", "Sm's 4f electrons are in the valence, without spin–orbit coupling or multiplets, so its moment is a spin moment alone. The real Sm²⁺ ion has no moment in its ground state, since its orbital moment cancels its spin. So the magnetic order here isn't real, though in our tests with r²SCAN+U it moved the gap by 0.5 eV.", "The ground state's runs didn't search the filling of the open d or f shell, so a state of lower energy, perhaps with a gap, may have been missed.", "Its ground states have the 4f electrons of Sm in the valence, without multiplets, so a moment is a spin moment alone. The real Sm²⁺ ion has no moment in its ground state, since its orbital moment cancels its spin. So the magnetic order here isn't real, though in our tests with r²SCAN+U it moved the gap by 0.5 eV."]}, "notes": ["Sm's 4f electrons are in the valence, without spin–orbit coupling or multiplets, so its moment is a spin moment alone. The real Sm²⁺ ion has no moment in its ground state, since its orbital moment cancels its spin. So the magnetic order here isn't real, though in our tests with r²SCAN+U it moved the gap by 0.5 eV.", "The formation energy may be measured from another state of elemental Sm than the real one, which is trivalent (Temmerman et al., arXiv:cond-mat/0610263). With 4f in the valence, our tests mostly made that metal partly or wholly divalent."], "structure": {"cell": {"a": 5.812}, "sites": [["Sm", "4a", 0, 0, 0], ["S", "4b", 0.5, 0.5, 0.5]], "relaxed_in": "PBE", "starting_structure": "a measured one from the Crystallography Open Database", "before_relaxation": {"space_group": "Fm-3m", "cell": {"a": 5.97}, "sites": [["Sm", "4a", 0, 0, 0], ["S", "4b", 0.5, 0.5, 0.5]]}}, "values": {"volume_Å3_per_atom": 24.54, "density_g_per_cm3": 6.17, "formation_energy_eV_per_atom": -2.183, "band_gap_eV": 0.0, "magnetic_order": "ferromagnetic", "net_spin_moment_μB_per_formula_unit": 5.9, "largest_atomic_spin_moment_μB": 5.63}, "measured": ["Measured at an unlisted temperature: a = 5.970 Å (Wyckoff, Crystal Structures, volume 1, 1963; COD 9008719). The relaxed volume is 7.7% smaller."], "notes_on_the_results": {"notes": ["Relaxed SmS: space group Fm-3m, 2 atoms in the primitive cell, 24.54 Å³ per atom, 6.17 g/cm³", "Neighbours: Sm has 6 S at 2.91 Å [SmS₆ octahedron]. S has 6 Sm at 2.91 Å.", "DFT ends in this structure both from the starting structure and from a learned potential's guess.", "Formation energy: −2.183 eV per atom, from rhombohedral Sm (space group R-3m, ferromagnetic in PBE) and orthorhombic S₈ (space group Fddd).", "Magnetism: ferromagnetic, with a net moment of 5.90 μB per formula unit (μ₀M = 1.401 T). The pairs that S bridges at over 140° are Sm–S–Sm at 5.81 Å (180°). The moments within atomic spheres, whose radii are about 0.4 of each atom's shortest bond and so grow with it, are Sm 5.63, S −0.06 μB.", "This is the lowest state found from 13 collinear starts. On the structure relaxed from parallel spins, rougher runs with fewer k-points give the states these energies in meV per Sm, by the share of Sm–Sm pairs that are opposed: parallel, 0; 1/4 at 4.11 Å and half at 5.81 Å, +13.1; half at 4.11 Å and all at 5.81 Å, +34; 2/3 at 4.11 Å and none at 5.81 Å, +53. With each relaxed and with the full k-points, the best other state lies 11.6 meV per Sm higher. The best other state turns over less often than the simplest orders do, as with two layers up and two down, or unevenly, as with one spin in four. The lowest of those simplest orders lies at +33 meV per Sm with the full k-points. The list leaves out further states, from +63 up.", "Band gap (PBE): none, so it is a metal. The density of states at the Fermi level, averaged over about 0.1 eV, is 4.14 per eV per atom. Its spin polarisation is 96%, in favour of the majority spin."]}, "run_times": {"this_calculation": ["The learned potential PET-OMat, first guess at the structure, which DFT may not use (2 atoms): 8 s on 4 vCPUs (AMD EPYC).", "PBE single point, 17 runs (spin-polarised): from 1 s (2 atoms, 6×6×6 k-mesh) to 21 s (8 atoms, 432 k-points, light settings) on 4 vCPUs (AMD EPYC), summing to 93 s.", "PBE single point (8 atoms, 1,024 k-points, spin-polarised): 14 s on 16 vCPUs (AMD EPYC).", "PBE relaxation, 4 runs (spin-polarised): from 6 s (2 atoms, 9×9×9 k-mesh, 4 steps) to 17 s (2 atoms, 16×16×16 k-mesh, 4 steps) on 4 vCPUs (AMD EPYC), summing to 47 s.", "PBE relaxation, 2 runs (spin-polarised): 20 s (4 atoms, 2,048 k-points, 4 steps) and 97 s (8 atoms, 256 k-points, 5 steps) on 16 vCPUs (Intel Xeon).", "PBE relaxation, with its SCF unconverged (8 atoms, 256 k-points, spin-polarised): 21 s on 16 vCPUs (Intel Xeon).", "PBE single point with band energies (2 atoms, 16×16×16 k-mesh, bands at 145 k-points, spin-polarised): 8 s on 4 vCPUs (AMD EPYC).", "Together these used 51 vCPU-minutes."]}}